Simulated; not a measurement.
{"material": "rutile TiO₂ with 2 In for Ti and 1 O vacancy in 16 formula units, in the lowest arrangement found, stress-free", "wanted": "its permittivity, soft modes and gap, as a capacitor's dielectric", "series": ["rutile TiO₂ with 2 M for Ti and 1 O vacancy in 16 formula units, in the lowest arrangement found, stress-free: M changes", "rutile TiO₂ with n times 2 In for Ti and 1 O vacancy, in the lowest arrangement found, stress-free: the share changes", "rutile TiO₂ with 2 In for Ti in 16 formula units, made neutral, in the lowest arrangement found, stress-free: what makes it neutral changes"], "method": "Plane-wave PAW DFT in VASP 6.6.1 (a patched build, r10), at 0 K and without spin, in a neutral periodic cell, Ti₁₄In₂O₃₁. It has a cutoff of 600 eV, mostly the GW potentials, a correction for Pulay stress, and 8 k-points, moved a quarter of a step off Γ. The learned potential PET-MAD relaxed all 44 distinct arrangements of the added and missing atoms. It then searched for distortions from 218 shaken starts, and PBEsol relaxed its lowest 6 minima and went on from the lowest. The arrangements had two searches, of which the second and longer favoured symmetric ones, and replaced the first only if PBEsol put it 3 meV per formula unit lower. As the cell repeats, its added In atoms form endless rows of sites under 4.7 Å apart. Each functional relaxed the atoms and the lattice itself, and went on downhill wherever a vibration at Γ was unstable, alone or with a strain, whose stiffness was taken from the learned potential. So only distortions with this cell's period were tried. Force constants are by central differences: along all 138 directions in PBEsol, and along the soft and polar ones (20 in r²SCAN+rVV10 and 24 in the LDA) in the others, with PBEsol's between the rest. Optical permittivities and Born charges are by perturbation theory, which VASP doesn't have for meta-GGAs. So each permittivity that is labelled r²SCAN+rVV10 has that functional's structure and forces, but PBEsol's optical part and Born charges on that structure. For fields of 1 MV/cm, the atoms are relaxed at fixed strain under the field's forces on their zero-field Born charges, with the symmetry that the field leaves. Gaps are on a finer mesh through Γ. A hybrid's is for the r²SCAN+rVV10 structure, as PBEsol's gap there plus the hybrid's change from it on a coarse mesh. The dielectric-dependent hybrid is PBE0 with its share of exact exchange set to 1 over PBEsol's mean optical permittivity there.", "definitions": "Permittivities are relative and at fixed strain, for one domain with classical ions at 0 K, and have no part from moving walls, hopping defects or carriers. a, b and c are the conventional axes of the ideal rutile structure, as this cell deforms them. Where it shears them, values along a, b and c are along the three perpendicular directions that lie nearest to them. A mean is a third of the trace. A numerical range is for every force constant being 0.1 eV/Å² stiffer or softer, and a permittivity is given as over a value where a direction that carries a dipole is too flat to resolve. The permittivity between two fields is the change in electric displacement over the change in field, each applied to the relaxed cell. An axis's soft mode is the lowest transverse vibration that gives at least a tenth of the ions' permittivity along it, or else the one that gives most. Where several give about a tenth, a slight change in the forces can change which that is. A negative frequency is an imaginary one. A polar distortion is one that allows a polarisation which the ions on their ideal sites wouldn't, and may be only a dopant's off-centring. Shifts are from the nearest ideal sites, less the anions' mean shift. Their polarisation has no part from the electrons, and includes that of the atoms that move around a dopant or vacancy, which isn't ferroelectricity. Space groups hold within 0.012 Å, and coordinations are Hoppe's effective ones. A cell's framework is the bonds of the cations on Ti's sites, up to 1.3 times each one's mean length. The cell counts as its phase while it keeps most of the ideal framework's bonds, gains few others, and keeps roughly its shape, so it may be tilted, distorted, or rebuilt around a dopant.", "known_errors": ["Against measurements, where the first method is judged by marks that were set beforehand. In these checks alone, a cell with any polar distortion counts as having a 1/ε of 0, since none of the measured crystals is ferroelectric.", "1/ε of rutile, anatase, SnO₂ and GeO₂ at room temperature, in r²SCAN+rVV10, PBEsol and the LDA: 7 values are off by a mean 27%, 31% and 21%, or with signs −23%, −31% and −19% (mark 20%). That misses.", "1/ε of rutile, titanates and BaZrO₃ under 50 K, in r²SCAN+rVV10, PBEsol and the LDA: 6 values are off by a mean 32%, 49% and 31%, or with signs −27%, −49% and −2.7% (mark 20%). That misses.", "1/ε between undoped oxides or their axes, in r²SCAN+rVV10, PBEsol and the LDA: 20 changes are off by 23%, 24% and 26% of their mean size (mark 50%); the sign is right in 20, 20 and 20 of 20 (mark 80%). That passes. Scored again afterwards, with each polar cell's own permittivity: 20 changes are off by 24%, 26% and 26% of their mean size; the sign is right in 20, 19 and 20 of 20.", "1/ε with doping or alloying, in rutile, perovskites and MgO, where Al in rutile has only a sign, in r²SCAN+rVV10, PBEsol and the LDA: 7 changes are off by 132%, 122% and 136% of their mean size (mark 50%); the sign is right in 8, 5 and 7 of 10 (mark 80%). That misses. Scored again afterwards, with each polar cell's own permittivity: 7 changes are off by 62%, 72% and 63% of their mean size; the sign is right in 8, 6 and 7 of 10.", "SrTiO₃'s permittivity between ±1 MV/cm at room temperature, from a fit that is probably extrapolated, and which of two directions in rutile a field lowers more, in r²SCAN+rVV10, PBEsol and the LDA: 1 value is off by 39%, 54% and 17%, or with signs 39%, 54% and 17% (mark 30%); the sign is right in 1, 1 and 1 of 1 (mark 100%). That misses.", "Undoped oxides' soft modes at room temperature, in r²SCAN+rVV10, PBEsol and the LDA: 11 values are off by a mean 17%, 27% and 15%, or with signs −14%, −27% and −9% (mark 15%). That misses.", "Undoped oxides' lattice constants at room temperature, in r²SCAN+rVV10, PBEsol and the LDA: 12 values are off by a mean 0.2%, 0.3% and 1.2%, or with signs −0.2%, −0.3% and −1.2% (mark 0.5%). That passes.", "Undoped oxides' optical permittivity, which for the first method is PBEsol's on its structure, in r²SCAN+rVV10, PBEsol and the LDA: 7 values are off by a mean 15%, 16% and 15%, or with signs 15%, 16% and 15% (mark 10%). That misses.", "Undoped oxides' gaps, mostly optical ones, in HSE06, the dielectric-dependent hybrid, r²SCAN+rVV10, PBEsol and the LDA: 18 values are off by a mean 8%, 6%, 29%, 42% and 40%, or with signs −2.6%, 3.0%, −29%, −42% and −40% (mark 10%); 11 changes are off by 38%, 20%, 38%, 48% and 43% of their mean size (mark 50%); the sign is right in 10, 11, 10, 9 and 10 of 11 (mark 80%). That passes.", "Undoped rutile TiO₂ is much too soft here. Its permittivity in r²SCAN+rVV10 is about 270 along a and 440 along c, against a measured 90 and 167 at room temperature, and 115 and 251 at 4 K (Samara and Peercy). So it probably turns polar too readily with strain or dopants. In PBEsol even the stress-free crystal distorts, by its vibration at (½, ½, ¼), which the real one doesn't.", "A ferroelectric cell's permittivity is that of one frozen domain. So a dopant or strain that makes it more polar can lower it here, and yet raise it at room temperature, by bringing the Curie point nearer. No such permittivity has a check against measurements.", "A finer k-mesh moved a soft mode's force constant by up to 0.1 eV/Å² in rutile, anatase and SrTiO₃, which is about 3% of a permittivity of 100, and 30% of one of 1,000. Equivalent axes can differ by as much. Four cases were repeated whole on finer meshes, which moved their gaps by under 1%.", "In the first 63 repeats in Quantum ESPRESSO, with other potentials, PBEsol's 1/ε differed by a median 3%. Soft crystals differed more: KTaO₃'s permittivity was about 330 here and 2,500 there, and BaO's 109 and 75.", "A doped cell is one arrangement, and not an average over them. So the arrangement, and the cell's shape, can decide the sign of a change, and of a trend with the share.", "The learned potential slightly favours polar forms. Of the first 135 cells that were searched again from another seed, two ended lower, by 1 and 4 meV per formula unit. "], "static_permittivity_along_a_b_c": {"r²SCAN+rVV10": [58.4, 57.5, 150], "PBEsol": [60.1, 58.3, 163], "LDA": [57.5, 57.4, 157]}, "mean_static_permittivity": {"r²SCAN+rVV10": 88.7, "PBEsol": 93.8, "LDA": 90.6}, "principal_static_permittivities": {"r²SCAN+rVV10": [34.4, 81.2, 150], "PBEsol": [32.9, 85.3, 163], "LDA": [38.7, 76.1, 157]}, "optical_permittivity_along_a_b_c": {"PBEsol on the r²SCAN+rVV10 structure": [6.33, 6.32, 7.41], "PBEsol": [6.24, 6.23, 7.35], "LDA": [6.44, 6.43, 7.49]}, "along c (the most polarisable axis in PBEsol)": {"static_permittivity's_numerical_range": {"r²SCAN+rVV10": [139, 165], "PBEsol": [149, 182], "LDA": [145, 172]}, "permittivity_between_fields_of_±1_MV_per_cm": {"r²SCAN+rVV10": 142, "PBEsol": 154, "LDA": 154}, "polarisation_gained_in_each_field_uC_per_cm2": {"r²SCAN+rVV10": [12.23, 12.77], "PBEsol": [12.91, 14.11], "LDA": [13.24, 13.92]}, "energy_stored_in_each_field_J_per_cm3": {"r²SCAN+rVV10": [5.91, 6.28], "PBEsol": [6.18, 6.98], "LDA": [6.52, 6.98]}}, "soft_mode_along_a_b_c_per_cm": {"r²SCAN+rVV10": [225, 132, 67], "PBEsol": [218, 127, 64], "LDA": [214, 132, 68]}, "its_share_of_the_ions'_permittivity": {"r²SCAN+rVV10": [0.19, 0.12, 0.5], "PBEsol": [0.19, 0.13, 0.52], "LDA": [0.23, 0.17, 0.52]}, "the_cell's_lowest_and_highest_optical_vibration_per_cm": {"PBEsol": [64, 830]}, "gap_eV": {"r²SCAN+rVV10": 2.47, "PBEsol": 2.11, "LDA": 2.07, "HSE06": 3.69, "dielectric-dependent hybrid": 3.48}, "dielectric-dependent_hybrid's_share_of_exact_exchange": 0.149, "space_group": {"r²SCAN+rVV10": "P1, whose arrangement is itself polar", "PBEsol": "P1, whose arrangement is itself polar", "LDA": "P1, whose arrangement is itself polar"}, "a_b_c_A": {"r²SCAN+rVV10": [4.621, 4.635, 3.011], "PBEsol": [4.635, 4.649, 3.001], "LDA": [4.583, 4.599, 2.98]}, "angles_deg": {"r²SCAN+rVV10": [90.1, 89.9, 91.8], "PBEsol": [90.1, 90.0, 92.0], "LDA": [90.0, 90.0, 91.6]}, "volume_per_formula_unit_A3": {"r²SCAN+rVV10": 32.23, "PBEsol": 32.31, "LDA": 31.38}, "mean_polar_shift_of_Ti_along_a_b_c_A": {"r²SCAN+rVV10": [-0.039, 0.044, 0.005], "PBEsol": [-0.044, 0.051, 0.006], "LDA": [-0.033, 0.038, 0.005]}, "polarisation_of_the_ions'_shifts_by_formal_charges_uC_per_cm2": {"r²SCAN+rVV10": 9.4, "PBEsol": 11.0, "LDA": 8.2}, "what_explains_them_in_r²SCAN+rVV10": {"by_element": {"Ti": {"mean_bond_A": 1.935, "shortest_bond_A": 1.767, "coordination": 5.5, "largest_shift_A": 0.42, "mean_PBEsol_born_charge_along_a_b_c_e": [5.63, 5.63, 6.86]}, "In": {"mean_bond_A": 2.136, "shortest_bond_A": 2.105, "coordination": 6.0, "largest_shift_A": 0.14, "mean_PBEsol_born_charge_along_a_b_c_e": [3.74, 3.71, 3.96]}, "O": {"largest_shift_A": 0.28, "mean_PBEsol_born_charge_along_a_b_c_e": [-2.78, -2.78, -3.36]}}, "framework's_bonds": {"ideal": 93, "lost": 0, "new": 0}, "cations_on_the_sites_beside_each_anion_vacancy": ["Ti Ti Ti"], "valence_edge": {"over_the_mean_potential_at_the_oxygen_cores_eV": 122.73, "elements'_shares": {"O": 0.99}}, "conduction_edge": {"over_the_mean_potential_at_the_oxygen_cores_eV": 125.2, "elements'_shares": {"Ti": 0.91, "O": 0.08}}}, "changes": {"from": "rutile TiO₂, stress-free", "1000 over the mean static permittivity": {"r²SCAN+rVV10": 8.2, "PBEsol": 8.6, "LDA": 6.9, "methods_agree_on_the_sign": "yes"}, "the permittivity between fields of ±1 MV/cm along the most polarisable axis": {"r²SCAN+rVV10": -162.0, "PBEsol": -261.0, "LDA": -118.0, "methods_agree_on_the_sign": "yes"}, "the gap, in eV": {"r²SCAN+rVV10": 0.26, "PBEsol": 0.24, "LDA": 0.23, "HSE06": 0.29, "dielectric-dependent hybrid": 0.48, "methods_agree_on_the_sign": "yes"}}, "second_code": {"method": "PBEsol in Quantum ESPRESSO 7.5, with PseudoDojo's norm-conserving potentials at 100 Ry, on VASP's PBEsol structure and k-points. It has its own optical permittivity, Born charges and forces, with the ions free only along VASP's responses to fields. A negative inverse means that this structure is unstable there.", "1000_over_each_principal_static_permittivity": {"VASP": [6.1, 11.7, 30.4], "Quantum ESPRESSO": [6.5, 12.2, 30.8]}, "mean_optical_permittivity": {"VASP": 6.61, "Quantum ESPRESSO": 6.54}, "its_pressure_less_VASP's_GPa": -0.3}, "r²SCAN+rVV10_structure": {"cell_A": [[4.55, 4.557, 6.022], [4.543, 4.563, -6.022], [-4.697, 4.711, -6.027]], "fractional_positions": {"Ti": "0.1372 0.3602 0.0265; 0.0086 0.9856 0.0159; 0.3859 0.1196 0.0243; 0.0065 0.5026 0.5139; 0.3850 0.6162 0.5069; 0.2460 0.2478 0.5120; 0.6141 0.3834 0.4724; 0.5057 0.9856 0.5123; 0.8941 0.1079 0.5483; 0.2614 0.7454 0.0209; 0.4658 0.5358 0.9549; 0.8916 0.6067 0.0242; 0.7384 0.2607 0.9432; 0.7619 0.7451 0.5136", "In": "0.1100 0.8903 0.4783; 0.6280 0.8720 0.0046", "O": "0.0668 0.1310 0.4751; 0.2232 0.2743 0.6944; 0.4586 0.0302 0.6804; 0.0304 0.4774 0.3038; 0.1007 0.5929 0.0045; 0.2715 0.2205 0.3005; 0.1531 0.1544 0.9992; 0.3558 0.3496 0.0068; 0.5950 0.1223 0.0017; 0.0359 0.9664 0.8162; 0.2743 0.7367 0.8048; 0.1646 0.6352 0.5078; 0.3581 0.8411 0.4953; 0.5286 0.4734 0.8049; 0.2237 0.7740 0.2002; 0.4047 0.4012 0.4962; 0.6007 0.5925 0.5015; 0.7753 0.2165 0.7863; 0.4711 0.5324 0.1848; 0.6474 0.1597 0.4851; 0.8432 0.3506 0.4929; 0.9507 0.0422 0.1619; 0.7188 0.7788 0.6940; 0.9768 0.5310 0.6982; 0.5245 0.9720 0.3038; 0.3904 0.9061 0.0078; 0.7922 0.7182 0.3247; 0.6633 0.6169 0.0150; 0.8626 0.8392 0.9965; 0.8993 0.3970 0.9992; 0.8758 0.9240 0.4893"}}, "run_times": ["a search with the learned potential PET-MAD, 4 runs (47 atoms): 198 to 335 s each on 16 vCPUs (Intel Xeon).", "a search with the learned potential PET-MAD, 4 runs (47 atoms): 335 to 473 s each on 32 vCPUs (AMD EPYC, Intel Xeon).", "PBEsol permittivity and Born charges by perturbation theory in Quantum ESPRESSO (47 atoms): 7,569 s on 32 vCPUs (AMD EPYC).", "PBEsol forces on displaced atoms in Quantum ESPRESSO, 3 runs (47 atoms): 1,330 to 1,843 s each on 32 vCPUs (AMD EPYC)."]}